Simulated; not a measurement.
{"formula": "SnH3SBr3", "space_group": "Pmc2_1", "property": "spin–orbit splittings at the band edges", "method": {"name": "r²SCAN with spin–orbit coupling", "program": "dft", "known_error": "In our tests on 11 semiconductors with no atom heavier than tellurium, r²SCAN's split-off energies were typically 5% under the measured ones (in Carrier and Wei, arXiv:cond-mat/0403409), while its gaps are usually too narrow, and its spin splittings have had only one test against measurement (Sakano et al., arXiv:1205.3005)."}, "notes": ["The bands, and so the gap, were made self-consistent with spin–orbit coupling, with no atom moved.", "Coordinates of k are in the reciprocal axes of the conventional cell.", "The remaining notes are on the crystal's structure and ground state.", "With spin–orbit coupling a gap in r²SCAN+rVV10 is usually too narrow, so it needn't be nearer the real one than the gap without."], "caution": "The crystal's structure or ground state is in some doubt; see the notes after the results.", "structure": {"cell": {"a": 5.836, "b": 7.977, "c": 8.112}, "sites": [["Sn", "2a", 0, 0.222, 0], ["H", "2b", 0.5, 0.2393, 0.2668], ["H", "4c", 0.3274, 0.4188, 0.3811], ["S", "2b", 0.5, 0.3104, 0.424], ["Br", "2a", 0, 0.0874, 0.348], ["Br", "2a", 0, 0.4479, 0.7243], ["Br", "2b", 0.5, 0.2154, 0.9949]], "relaxed_in": "r²SCAN+rVV10", "starting_structure": "a calculated one from the Alexandria database"}, "values": {"r²SCAN_gap_without_the_coupling_eV": 1.11, "r²SCAN_gap_with_the_coupling_eV": 0.94, "valence_top_at": "zone-boundary point k = (0.5, 0, 0)", "conduction_bottom_at": "near k = (0.5, 0.04, 0)", "valence_spin_splitting_meV": 0, "valence_spin_splitting_coefficient_α_eV_Å": 0.2, "conduction_spin_splitting_meV": 38, "conduction_spin_splitting_coefficient_α_eV_Å": 0.62}, "ground_state": {"method": "r²SCAN+rVV10", "program": "dft", "energy_above_hull_meV_per_atom": 25, "magnetic_order": "none"}, "notes_on_the_results": {"notes": ["Without the coupling, the conduction edge at the zone-boundary point k = (0.5, 0, 0) has three levels within 379 meV. With it, the second pair of levels there lies 440 meV higher than the first, and the third 628 meV higher. The closest fit to one threefold level has a split-off energy of 434 meV. That doesn't count as a value, since levels so far apart may be unrelated, and fit by chance.", "Without the coupling, the valence edge isn't a threefold level that lies clear of the other bands, so it gets no split-off energy.", "Spins at the valence edge: the band's two branches lie within 1 meV of each other. Near the zone-boundary point k = (0.5, 0, 0) they part by 2αk, with a linear coefficient α of 0.20 eV Å along [1 0 0], 0.08 along [0 1 0], and next to nothing at right angles to both. The spins mix Rashba's pattern with Dresselhaus's. Their component along any one axis makes up at most 87% of their squared length, with each direction of k weighted by its splitting squared. Rashba's pattern makes up 16% of the spins' squared length, with the same weights.", "Spins at the conduction edge: the band's two branches lie 38 meV apart. The edge lies 0.033 Å⁻¹ from the zone-boundary point k = (0.5, 0, 0), where time reversal makes them meet, and 13 meV lower than the band there. Near that point they part by 2αk, with a linear coefficient α of 0.62 eV Å along [0 1 0], 0.50 along [1 0 0], and next to nothing at right angles to both. The spins circle round the point at right angles to k, in Rashba's pattern. Their component along any one axis makes up at most 68% of their squared length, with each direction of k weighted by its splitting squared. But the spin–orbit field that splits the branches keeps less to one axis than the spins do, since they follow it more fully along some axes than along others. The field's share, which is the largest α² over the sum of α² along α's three principal axes, is 61%, and counts as the overall share. Rashba's pattern makes up 97% of the spins' squared length, with the same weights.", "The remaining notes are on the crystal's structure and ground state.", "The crystal's relaxation began in space group Pc with 16 atoms in the primitive cell, and ended within 0.03 Å of the higher symmetry of space group Pmc2_1.", "The crystal's strongest bonds, judged by their lengths, formed chains before its relaxation, and now form a three-dimensional network.", "At its size, the gap in r²SCAN+rVV10 is typically 20 to 40% too narrow, by our tests, and can be under half the real one."]}, "run_times": {"this_property": ["r²SCAN single point (16 atoms, 24 k-points): 10 s on 4 vCPUs (Intel Xeon).", "r²SCAN single point (16 atoms, 112 k-points): 6 s on 16 vCPUs (AMD EPYC).", "r²SCAN single point with band energies (16 atoms, 24 k-points, bands at 71 k-points): 17 s on 16 vCPUs (Intel Xeon).", "r²SCAN single point with band energies (16 atoms, 24 k-points, bands at 5 k-points): 19 s on 4 vCPUs (Intel Xeon).", "r²SCAN+SOC single point with band energies (16 atoms, 24 k-points, with a search for the band edges over many further k-points): 79 s on 16 vCPUs (Intel Xeon).", "Together these used 29 vCPU-minutes."]}}